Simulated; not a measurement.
{"formula": "Cu10Si3", "space_group": "P6_3/m", "property": "relaxed structure and formation energy", "method": {"name": "r²SCAN", "program": "dft", "known_error": "On alloys and other crystals with few anions or none in our tests, it missed measured formation enthalpies by 0.05 eV per atom and volumes by 1.5% on average. Its competing phases and elements may have used any of our builds. Put on one zero, their energies agreed within 0.13 meV per atom in nine of ten, but about one magnetic run in fifty ended in another state."}, "notes": ["A learned potential took the relaxation's first steps, and DFT finished it. No distortion of lower symmetry was looked for, except any that an order of spins or orbitals brings, so the crystal may be unstable against one.", "The hull is built from a list of measured and predicted phases of these elements, in the same method. Most of those were relaxed by a learned potential and then loosely by DFT, which in a few left the potential's cell as it was.", "In our tests the cohesive energies of 22 transition metals missed by 0.4 eV per atom on average, and a compound carries its elements' errors in proportion.", "The states at the Fermi level are averaged over about 0.1 eV.", "A label such as Cu1 counts that element's sites, in the structure's order.", "The formation energy is relative to fcc Cu and diamond Si."], "values": {"formation_energy_eV_per_atom": 0.003, "energy_above_hull_meV_per_atom": 81, "cohesive_energy_eV_per_atom": 4.07, "band_gap_eV": 0.0, "states_at_fermi_level_per_eV_per_atom": 0.2, "unenhanced_sommerfeld_coefficient_mJ_per_K2_per_mol_of_atoms": 0.48, "density_g_per_cm3": 7.74, "volume_Å3_per_atom": 11.88, "magnetic_order": "none", "dimensions_of_bonding": 3, "is_polar": false, "nearest_neighbours_Å": {"Cu–Cu": 2.35, "Cu–Si": 2.43}, "neighbours": {"Cu1": "6 Cu at 2.42 Å and 6 Si at 2.88 Å", "Cu2": "3 Si at 2.46 Å and 8 Cu (2 at 2.48 and 6 at 2.51 Å)", "Cu3": "8 Cu at 2.35 to 2.53 Å and 3 Si at 2.58 Å", "Cu4": "8 Cu at 2.42 to 2.63 Å and 4 Si at 2.43 to 2.72 Å [anticuboctahedron]", "Si": "13 Cu at 2.43 to 2.88 Å"}, "shortest_distances_of_other_pairs_Å": {"Si–Si": 3.86}, "lowest_mixture_of_other_formulas": [{"formula": "Cu4Si", "space_group": "P2_13", "share_of_atoms": 0.962, "formation_energy_eV_per_atom": -0.081, "structure_is_from": "our own calculations"}, {"formula": "Si", "share_of_atoms": 0.038}], "energy_above_that_mixture_meV_per_atom": 81}, "structure": {"cell": {"a": 6.987, "c": 7.306}, "sites": [["Cu", "2b", 0, 0, 0], ["Cu", "2c", "1/3", "2/3", 0.25], ["Cu", "4f", "1/3", "2/3", 0.5895], ["Cu", "12i", 0.0247, 0.3472, 0.0821], ["Si", "6h", 0.3266, 0.3113, 0.25]], "relaxed_in": "r²SCAN", "before_relaxation": {"source": "a guess, made by putting other elements into another crystal's structure, and relaxing or resizing it with learned potentials", "space_group": "P6_3/m", "cell": {"a": 6.958, "c": 7.338}, "sites": [["Cu", "2b", 0, 0, 0], ["Cu", "2c", "1/3", "2/3", 0.25], ["Cu", "4f", "1/3", "2/3", 0.59], ["Cu", "12i", 0.0253, 0.3473, 0.0822], ["Si", "6h", 0.3274, 0.3087, 0.25]]}}, "notes_on_the_results": {"notes": ["Another structure of this formula, one built by analogy with a form of Cu₁₀Sn₃, in space group P6_3, lies 50 meV per atom below the crystal. That structure has a formation energy of −0.047 eV per atom and 11.8 Å³ per atom, and is listed with 26 atoms in its primitive cell. On its own mesh of k-points, that structure's gap is zero in r²SCAN.", "The relaxed crystal is itself among the listed phases, one built by analogy.", "No lower state came from starting with parallel spins."]}, "run_times": {"relaxation_and_ground_state": ["The learned potential PET-MAD, first guess at the structure, which DFT may not use (26 atoms): 10 s on 4 vCPUs (Intel Xeon).", "r²SCAN single point, 2 runs (26 atoms): 14 s (5×5×5 k-mesh, light settings) and 31 s (4×4×4 k-mesh, spin-polarised) on 4 vCPUs (AMD EPYC).", "r²SCAN single point, 3 runs (26 atoms): from 12 s (5×5×5 k-mesh, spin-polarised, light settings) to 15 s (7×7×7 k-mesh) on 16 vCPUs (AMD EPYC), summing to 42 s.", "r²SCAN relaxation, 2 runs (26 atoms): 14 s (135 k-points, 5 steps) and 26 s (7×7×7 k-mesh, 6 steps) on 16 vCPUs (AMD EPYC).", "r²SCAN single point with band energies (26 atoms, 6×6×6 k-mesh, bands at 114 k-points): 31 s on 16 vCPUs (AMD EPYC).", "Together these used 34 vCPU-minutes."]}}